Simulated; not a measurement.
{"formula": "Ba2SrFe2O6", "space_group": "I4/mmm", "property": "orbital make-up of the electronic states", "method": {"name": "r²SCAN+U (U = 2.5 eV on Fe), with Löwdin's projections of the states", "program": "our DFT code", "known_error": "In our tests on eleven compounds of Cr to Ni, VASP's U, which acts on other orbitals than our DFT code's, gave the d states 1 to 9 points more of the valence edge, in one made the lowest empty state another band's, and moved the d states' centre up by up to 0.4 eV and the anion's p down by up to 0.6 in the five where those were compared, while another choice of orbitals often changes a share by 10 to 60% of itself."}, "notes": ["Our DFT code projects the states on free atoms' orbitals, made orthogonal by Löwdin's method, and our own script averages over energy, so counts and shares are approximate.", "A shell's centre is the mean energy of the middle 80% of its filled states, over all its element's atoms, and its marks are the means around their 10% and 90% points. Its count includes its share of the bonds, so a formally empty shell has one too.", "What a shell has below the lowest energy that is counted, as in the 2s bands of N, O and F, is left out, so its count can be short.", "Energies are from the valence-band top, and states are counted down to −12 eV, or −17 for Ba 5p. A shell may have gaps between its marks, so its centre is a mean and needn't be a level. Weight in a distant band can pull a mark far out, and the centre too.", "The U lowers the filled states of the shell that it acts on and raises the empty ones, so these figures depend on its size.", "The shares of the highest filled and the lowest empty state are means over any states that are degenerate with them. Those within 0.3 eV can differ, since a flatter band nearby can outweigh that state.", "The rest of the states lies in shells that aren't named, such as most elements' outer s, or in no orbital, as between the atoms. Most metals' empty p shells aren't projected on, so their neighbours' counts and shares take in part of that weight.", "The empty d shells of Ba and Sr are projected on for the shares, and not for the counts.", "The d shells of Ba and Sr are wide enough to take in part of the neighbours' states, so their weight in the filled states can be too high.", "These states are calculated without spin–orbit coupling, which would split Ba 5p.", "The remaining notes are on the crystal's structure and ground state.", "In our tests on oxides, the gap in r²SCAN with a U missed measured ones by 0.5 eV on average, and was about as often too wide as too narrow.", "r²SCAN+U can choose the wrong magnetic order, or give one to a crystal that really has none."], "structure": {"cell": {"a": 3.971, "c": 20.779}, "sites": [["Ba", "4e", 0, 0, 0.1789], ["Sr", "2a", 0, 0, 0], ["Fe", "4e", 0, 0, 0.4026], ["O", "4e", 0, 0, 0.3109], ["O", "8g", 0, 0.5, 0.0803]], "relaxed_in": "r²SCAN+U (U = 2.5 eV on Fe)", "starting_structure": "a calculated one from the Open Quantum Materials Database"}, "values": {"filled_shells": {"Ba 5p": {"electrons_per_atom": 5.9, "centre_eV": -10.98, "lower_mark_eV": -11.3, "upper_mark_eV": -9.9}, "Fe 3d": {"electrons_per_atom": 5.8, "centre_eV": -5.25, "lower_mark_eV": -6.2, "upper_mark_eV": -1.4}, "O 2p": {"electrons_per_atom": 5.3, "centre_eV": -1.95, "lower_mark_eV": -4.4, "upper_mark_eV": -0.6}}, "shares_within_0.3_eV_of_the_valence_band_top_percent": {"O 2p": 81, "Fe 3d": 15, "Ba 5d": 1, "Sr 4d": 1, "the rest": 3}, "shares_within_0.3_eV_of_the_conduction_band_bottom_percent": {"Fe 3d": 56, "Sr 4d": 19, "O 2p": 17, "Ba 5d": 2, "the rest": 6}, "shares_of_the_highest_filled_state_percent": {"O 2p": 78, "Fe 3d": 19, "Ba 5d": 1, "the rest": 2}, "shares_of_the_lowest_empty_state_percent": {"Fe 3d": 56, "Sr 4d": 22, "O 2p": 13, "Ba 5d": 3, "the rest": 6}}, "ground_state": {"method": "r²SCAN+U", "program": "our DFT code", "energy_above_hull_meV_per_atom": 0, "magnetic_order": "antiferromagnetic"}, "notes_on_the_results": {"notes": ["The highest energy at which Ba 5p holds most of the states is −10.65 eV, and the next band begins 4.15 eV above that."]}, "run_times": {"this_property": ["Our DFT code, r²SCAN+U single point with density of states, 2 runs (22 atoms, 5×5×5 k-mesh, 10×10×10 k-mesh for the density of states, spin-polarised): 1.8 to 2.0 min each on 16 vCPUs (AMD EPYC).", "Of these, the runs added for the analysis of the shells (methods run: r²SCAN+U) used 33 vCPU-minutes.", "Of these, the runs added for the analysis of the band edges (methods run: r²SCAN+U) used 28 vCPU-minutes.", "A calculation may also rest on runs that weren't added for it."]}}